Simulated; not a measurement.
{"molecule": "GaMe2", "what": "The cross section and rate for the ionisation of dimethylgallium by electrons, with its polarisability, in the gas", "formula": "C2H6Ga", "ligands": {"Me": "methyl"}, "about": "Each species is calculated as one molecule in vacuum, in its lowest form found. Molecules are chosen to fill series, and some have never been made.", "series": ["The ions of MMe2, in the gas", "The ions of GaMeX, in the gas", "The ions of GaX2, in the gas", "The ions of Ga(allyl)₂₋ₙMeₙ, in the gas", "The ions of GaH₂₋ₙMeₙ, in the gas", "The ions of GaMeₙ, in the gas", "The ions of GaMe₂₋ₙEtₙ, in the gas", "The ions of GaMe₂₋ₙ(iPr)ₙ, in the gas", "The ions of GaMe₂₋ₙ(tBu)ₙ, in the gas", "The ions of GaMe₂₋ₙ(CF3)ₙ, in the gas", "The ions of GaMe₂₋ₙ(vinyl)ₙ, in the gas", "The ions of GaMe₂₋ₙ(SiH3)ₙ, in the gas", "The ions of GaMe₂₋ₙFₙ, in the gas", "The ions of GaMe₂₋ₙClₙ, in the gas", "The ions of GaMe₂₋ₙBrₙ, in the gas", "The ions of GaMe₂₋ₙIₙ, in the gas", "The ions of GaMe₂₋ₙ(NCO)ₙ, in the gas", "The ions of GaMe₂₋ₙ(NH2)ₙ, in the gas", "The ions of GaMe₂₋ₙ(NMe2)ₙ, in the gas", "The ions of GaMe₂₋ₙ(NEtMe)ₙ, in the gas", "The ions of GaMe₂₋ₙ(NEt2)ₙ, in the gas", "The ions of GaMe₂₋ₙ(OH)ₙ, in the gas", "The ions of GaMe₂₋ₙ(OMe)ₙ, in the gas", "The ions of GaMe₂₋ₙ(OEt)ₙ, in the gas", "The ions of GaMe₂₋ₙ(OiPr)ₙ, in the gas", "The ions of GaMe₂₋ₙ(SH)ₙ, in the gas", "The ions of GaMe₂₋ₙ(O2CH)ₙ, in the gas", "The ions of GaMe₂₋ₙ(OAc)ₙ, in the gas", "The ions of GaMe₂₋ₙ(acac)ₙ, in the gas"], "method": {"structure": "The lowest form found of the neutral, a doublet, from starts that the learned potential OrbMol-v2 proposed. It was relaxed in ωB97X-D3(BJ), in PySCF.", "cross_section": "The binary-encounter-Bethe (BEB) model of Kim and Rudd (Phys. Rev. A 50, 3954), a formula with no fitted constant, on the binding and kinetic energies of Hartree–Fock orbitals from PySCF 2.15.1. Those are in def2-TZVP. The level with the largest share (99%) of the orbital that ωB97X-D3(BJ)'s ion lacks is moved to ωB97M-V's vertical ionisation energy, as is any that lies above that, and the others keep Hartree–Fock's energies, which are often too deep. The rates depend strongly on those levels, so they're rougher than the peak. It's the total over all the ions that a collision gives, but leaves out excitation followed by autoionisation. Orbitals of like energies are listed together. Atoms beyond Ne have that basis uncontracted, and SBKJC core potentials, after Huo and Kim (Chem. Phys. Lett. 319, 576). Ionisation from those cores is left out.", "on_G₀W₀'s_levels": "The same sum, on ωB97X-D3(BJ)'s orbitals in that basis, with their binding energies from PySCF's G₀W₀ (density-fitted, by analytic continuation), and with no level moved. Each estimates a band of the photoelectron spectrum, without spin–orbit coupling, though beyond about 20 eV a real band often breaks up into satellites. Levels that DFT puts deeper than 40 eV only keep DFT's energies, and are marked so. A level's make-up is Löwdin's, in the free atoms' orbitals. Each spin has levels of its own, which only roughly stand for the ion's multiplets.", "dipole_and_polarisability": "ωB97M-V without its VV10 term, in PySCF, with all electrons in x2c-TZVPPall and diffuse functions. The polarisability is the electronic part alone, from the dipole in small static fields."}, "checks_against_measurements": ["On 13 measured peak cross sections of main-group molecules (etchants, CO2 and halides of Si, Ga, Ge and Sn), BEB on Hartree–Fock's levels is off by a mean of 1.54 Å² (20.6%), and it misses the limits that were set beforehand (20% in values, 50% in their differences, and 85% of those with the right sign). Its mean signed error is -9.8%, and its largest is 3.71 Å². Its differences between related molecules are 38% off, and 10 of the 11 that are clearly not zero have the right sign. On those 13, BEB on G₀W₀'s levels is off by 22.7%, and misses the limits too. On 7 more (alcohols, oxides of nitrogen and C2H2), which are too few to judge, the two are off by 12.5% and 20.6%, or 16.1% and 19.5% with a rough value for SiMe4.", "The rates, and the cross sections away from the peak, aren't checked.", "On 240 measured photoelectron bands up to 20 eV, of 50 small closed-shell molecules with no metal (matched in order), G₀W₀ is off by a mean of 0.24 eV (1.6%) and at most 1.0 eV, which passes the limit of 3% that was set beforehand. On 58 measured first bands of closed shells, many with heavy atoms, G₀W₀ is off by a mean of 0.15 eV (1.3%) and at most 0.5 eV, which passes the limit of 3% that was set beforehand. Radicals' aren't checked.", "On 16 measured polarisabilities (of hydrides, halides, three metallocenes and OsO4), ωB97M-V is off by a mean of 0.31 Å³ (3.6%), which passes the limit of 6% that was set beforehand, as do its trends. It had no case like this one, so this counts as unchecked."], "vertical_ionisation_energy_eV": {"ωB97M-V": 6.99, "PBE0-D3(BJ)": 7.01, "r²SCAN-D4": 7.1, "B2GP-PLYP-D3(BJ)": 6.97, "CCSD(T)": 6.99}, "Hartree–Fock_orbitals_[binding_eV,kinetic_eV,electrons]": [[7.4, 23.6, 1, "moved to the ionisation energy"], [9.9, 32.7, 1], [10.8, 33.9, 1], [13.4, 25.5, 1], [14.6, 25.7, 6], [14.9, 25.3, 3], [24.8, 37.3, 3], [25.2, 36.2, 1], [31.4, 350.0, 10], [122.5, 166.8, 6], [178.5, 88.6, 2], [304.7, 435.9, 4]], "BEB_cross_section_Å²": {"8 eV": 0.191, "10 eV": 0.567, "12 eV": 1.07, "15 eV": 1.89, "20 eV": 4.12, "30 eV": 6.94, "50 eV": 9.14, "70 eV": 9.51, "100 eV": 9.15, "200 eV": 7.24, "500 eV": 4.37, "1000 eV": 2.72}, "its_peak": {"eV": 70, "Å²": 9.51}, "BEB_rate_coefficient_for_Maxwellian_electrons_m³_per_s": {"kT = 2 eV": {"value": 6.7e-16, "with_the_methods'_highest_and_lowest_ionisation_energies": [6.3e-16, 6.8e-16]}, "kT = 3 eV": {"value": 3.5e-15, "with_the_methods'_highest_and_lowest_ionisation_energies": [3.4e-15, 3.5e-15]}, "kT = 5 eV": {"value": 1.7e-14, "with_the_methods'_highest_and_lowest_ionisation_energies": [1.7e-14, 1.7e-14]}, "kT = 10 eV": {"value": 7.4e-14, "with_the_methods'_highest_and_lowest_ionisation_energies": [7.3e-14, 7.4e-14]}}, "on_G₀W₀'s_levels": {"G₀W₀_levels_[binding_eV,kinetic_eV,electrons,make-up]": [[7.1, 26.5, 1, "47% Ga 4p, 23% Ga 4s"], [9.6, 35.2, 1, "73% C 2p"], [10.2, 36.4, 1, "74% C 2p"], [12.9, 26.9, 1, "54% C 2p, 34% Ga 4s"], [13.9, 26.7, 7, "57% C 2p, 33% H 1s"], [14.1, 25.9, 2, "58% C 2p, 34% H 1s"], [21.8, 49.1, 3, "48% C 2s, 37% H 1s"], [22.2, 47.2, 1, "49% C 2s, 37% H 1s"], [25.7, 347.2, 10, "98% Ga 3d"], [104.7, 165.7, 6, "100% Ga 3p", "DFT's"], [155.5, 87.9, 2, "99% Ga 3s", "DFT's"], [278.9, 435.5, 4, "99% C 1s", "DFT's"]], "BEB_cross_section_Å²": {"8 eV": 0.149, "10 eV": 0.51, "12 eV": 1.04, "15 eV": 2.11, "20 eV": 4.47, "30 eV": 7.55, "50 eV": 9.88, "70 eV": 10.3, "100 eV": 9.87, "200 eV": 7.86, "500 eV": 4.78, "1000 eV": 2.98}, "its_peak": {"eV": 70, "Å²": 10.3}, "BEB_rate_coefficient_for_Maxwellian_electrons_m³_per_s": {"kT = 2 eV": 6.4e-16, "kT = 3 eV": 3.5e-15, "kT = 5 eV": 1.8e-14, "kT = 10 eV": 8e-14}, "agreement": "Its first level, at 7.12 eV, is 2% above ωB97M-V's vertical ionisation energy. Its peak is 8% above that on Hartree–Fock's levels, and its rate at kT = 3 eV is 1% above theirs."}, "in_ωB97M-V": {"dipole_moment_D": 0.43, "mean_polarisability_Å³": 9.98}, "atoms_in_ωB97X-D3(BJ)_Å": "Ga 0.000 0.000 0.000; C -1.284 1.526 0.027; H -2.289 1.242 0.339; H -0.905 2.296 0.707; H -1.335 1.962 -0.977; C 1.882 0.377 -0.543; H 2.517 -0.509 -0.550; H 2.307 1.112 0.149; H 1.880 0.821 -1.543", "run_times": ["ωB97X-D3(BJ) relaxations of a neutral species, with its vibrations, and its single points in four functionals and with spin–orbit coupling, and its ions at that structure, its Hartree–Fock orbitals and its dipole in small fields, in PySCF (9 atoms): 284 s on 4 vCPUs (AMD EPYC).", "ωB97X-D3(BJ) single points of a neutral and its cation, with the neutral's Hartree–Fock orbitals and G0W0 levels, in PySCF (9 atoms): 59 s on 4 vCPUs (AMD EPYC)."]}